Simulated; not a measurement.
{"formula": "Y12Co6Sn", "space_group": "Im-3", "property": "Mössbauer parameters", "of": {"nucleus": "119Sn"}, "method": {"name": "r²SCAN", "program": "dft", "known_error": "In our tests its isomer shifts missed 27 measured ones by 0.12 mm/s on average, and its splittings were typically a quarter off, and too large for tin(II)."}, "notes": ["The parameters are for atoms at rest. Velocities are for the γ ray of 23.87 keV.", "The hyperfine field rests on the calculated magnetic order, leaves out its orbital and dipolar parts, and isn't given as a value. At Sb in Pd₂MnSb it was 15% too large (Phys. Rev. C 13, OSTI 7362589).", "The isomer shift is against CaSnO₃ or SnO₂, from the density at the nucleus by a straight line that is fitted to the measured shifts of 27 sites. How well it ranks similar crystals hasn't been tested.", "The values leave out spin–orbit coupling.", "The remaining notes are on the crystal's structure and ground state.", "r²SCAN puts the magnetic metals Cr, Fe and Co too low in energy beside many of their compounds, so one that has been made can seem unstable, most of all where that element is among its competing phases.", "r²SCAN can give a metal moments that are too large, or that the real one lacks, and can choose the wrong order."], "structure": {"cell": {"a": 9.727}, "sites": [["Y", "24g", 0, 0.1931, 0.3024], ["Co", "12e", 0.1108, 0, 0.5], ["Sn", "2a", 0, 0, 0]], "relaxed_in": "r²SCAN", "starting_structure": "a calculated one from the Alexandria database"}, "values": {"sites": {"Sn": {"isomer_shift_mm_per_s": 1.67, "quadrupole_splitting_mm_per_s": 0, "contact_hyperfine_field_T": null}}}, "ground_state": {"method": "r²SCAN", "program": "dft", "energy_above_hull_meV_per_atom": 13, "magnetic_order": "ferrimagnetic"}, "notes_on_the_results": {"notes": ["At Sn the calculation gives a contact hyperfine field of +0.3 T, counted as positive along the crystal's net spin moment.", "By Löwdin's projections, Sn's valence shell holds 1.40 s and 3.44 p electrons. These counts move charge from anions to cations, so they compare only between sites with like neighbours, and to about 0.03 electron. In a few test crystals an s electron was worth about +3.6 mm/s of shift, and a p electron −0.4."]}, "run_times": {"this_property": ["r²SCAN single point with electric field gradients, 2 runs (19 atoms, spin-polarised): 43 s (6×6×6 k-mesh) and 83 s (8×8×8 k-mesh) on 16 vCPUs (AMD EPYC).", "r²SCAN single point (19 atoms, 6×6×6 k-mesh, spin-polarised): 55 s on 16 vCPUs (AMD EPYC).", "Together these used 48 vCPU-minutes."]}}